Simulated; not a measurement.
{"formula": "CaCuAuSi2", "space_group": "I4/mmm", "property": "random alloy", "of": {"alloy": "Ca(Cu1-xAux)2Si2", "x": 0.5}, "method": {"name": "r²SCAN on a special quasirandom cell of 60 atoms, at 0 K and without the entropy of mixing", "program": "The DFT code, and icet 4.0 for the arrangement", "known_error": "We have no test on such alloys, and in our tests on eight alloys of two metals, the mixing energy missed the measured or fitted one by 17 meV per atom on average, and by 48 in Cu–Au."}, "notes": ["Neither end member was found to have moments, and the cell was calculated without spin.", "The distances are means over each shared site's 4 nearest atoms.", "The formation energy is relative to fcc Ca, fcc Au, fcc Cu and diamond Si."], "values": {"mixing_energy_meV_per_atom": 0.0, "interaction_parameter_eV_per_shared_site": 0.0, "formation_energy_eV_per_atom": -0.471, "density_g_per_cm3": 6.79, "volume_Å3_per_atom": 17.46, "volume_above_vegards_law_percent": 0.2, "mean_nearest_neighbour_distances_Å": {"Cu–Si": 2.44, "Au–Si": 2.53}}, "structure": {"cell": {"a": 4.172, "c": 10.029}, "sites": [["Ca", "2a", 0, 0, 0], [{"Cu": 0.5, "Au": 0.5}, "4d", 0, 0.5, 0.25], ["Si", "4e", 0, 0, 0.3838]], "relaxed_in": "r²SCAN", "starting_structure": "one between the relaxed CaCu2Si2 and CaAu2Si2, both begun in the structure of CaCu2Si2, which is a measured one from the Crystallography Open Database"}, "ground_state": {"method": "r²SCAN", "program": "dft", "energy_above_hull_meV_per_atom": 6}, "notes_on_the_results": {"notes": ["Among measured and predicted phases the hull is of CaAuSi (Imm2), CaCu9Si4 (I4/mcm), CaAu2Si2 (I4/mmm) and Si, and lies 6 meV per atom below the end members in this structure, from which the mixing energy is taken.", "The mixing energy takes the end members on the cell's own k-points, and would be 0.2 meV per atom with them on their usual meshes. In our tests on small cells of metals, the k-points left errors of up to 4 meV per atom in the mixing energy.", "The structure is the supercell's average, in CaCu2Si2's symmetry, and the atoms lie up to 0.15 Å from its sites. A learned potential took the relaxation's first steps, and DFT finished it."]}, "run_times": {"this_property": ["r²SCAN single point, 5 runs (5 atoms): from 7 s (128 k-points, spin-polarised) to 10 s (1,125 k-points) on 4 vCPUs (AMD EPYC), summing to 40 s.", "r²SCAN relaxation, 2 runs (5 atoms): 12 s (512 k-points, 6 steps) and 15 s (1,125 k-points, 5 steps) on 4 vCPUs (AMD EPYC).", "r²SCAN single point with band energies (5 atoms, 576 k-points, bands at 284 k-points): 16 s on 4 vCPUs (AMD EPYC).", "The learned potential PET-MAD, first guess at the structure, which DFT may not use (5 atoms): 12 s on 4 vCPUs (AMD EPYC).", "r²SCAN single point, 7 runs (5 atoms): from 6 s (128 k-points, spin-polarised) to 39 s (1,200 k-points) on 4 vCPUs (AMD EPYC), summing to 1.9 min.", "r²SCAN single point (60 atoms, 100 k-points): 3.2 min on 16 vCPUs (AMD EPYC).", "r²SCAN relaxation, 2 runs (5 atoms, 5 steps): 12 s (400 k-points) and 17 s (972 k-points) on 4 vCPUs (AMD EPYC).", "r²SCAN relaxation (60 atoms, 48 k-points, 4 steps): 2.6 min on 16 vCPUs (AMD EPYC).", "r²SCAN single point with band energies (5 atoms, 512 k-points, bands at 199 k-points): 14 s on 4 vCPUs (AMD EPYC).", "The learned potential PET-MAD, relaxations of the shaken end members, with the choice of their supercell (60 atoms): 29 s on 4 vCPUs (AMD EPYC).", "icet and the learned potential PET-MAD, search for a special quasirandom structure, and its relaxation to start DFT from (60 atoms): 86 s on 4 vCPUs (AMD EPYC).", "Together these used 1.9 vCPU-hours.", "Its runs, timed or not, include those on its pure end members."]}}